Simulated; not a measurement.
{"material": "amorphous Si₀.₇Sn₀.₃O₂ on GaN", "family": "amorphous insulators on GaN and silicon carbide", "design": {"channel": "GaN", "host": "Si", "guest": "Sn", "share": 0.3, "nitrogen": 0}, "what": "one cell of amorphous Si₀.₇Sn₀.₃O₂", "formula": "Sn11O74Si26", "method": "Quenched from the melt with the learned potential PET-MAD, which also gave the vibrations, and relaxed with its cell in r²SCAN (our DFT code). The gap with vibrations is from one snapshot, so its difference from the gap at rest is noisy. A gap is at Γ. It passes over one filled level for every 20 anions, and up to as many empty ones that are spread over fewer than ten atoms. The optical permittivity is from r²SCAN in VASP.", "check_against_measurements": {"summary": "Barriers for holes were compared with 18 photoemission values from three groups, mostly of simple oxides on GaN. A change of insulator within one group's values was 0.63 eV off, against 1.03 eV for predicting no change, but among the metal oxides alone it was hardly better than predicting no change. Barriers for electrons failed the same check (1.6 eV off, no better than no change), and oxynitrides, the interface's own dipole and the other properties are unchecked.", "properties": {"barrier for holes": {"bar": "missed, with an error in a change of 0.63 eV, where 0.5 was allowed and predicting no change gives 1.03", "least_change_taken_as_resolved": "0.65 eV"}}, "failed": {"barrier for electrons": "an error in a change of 1.63 eV, against a bar of 0.50 and 1.60 for predicting no change"}}, "known_limit": "Against 12 measured cases on GaN and SiC, ten of this method's conduction edges were within about 0.8 eV, as often high as low. MgO's was about 3 eV too low, and that of an oxide of Al and Ti 1.5 eV too high. So a change in the barrier for electrons between insulators was no better than predicting none.", "caveats": ["By our own rule, a cell is partly crystallised if its cations' strongest Bragg peak is over half a perfect crystal's. Glassy ones have 0.15 to 0.4 of it, and some lie between.", "The hybrid's gaps of these glasses can miss those of real films by about 2 eV either way. Silica's is 9.9 eV against a measured 8.9 (Afanas'ev and Stesmans, 2000), and MgO's barriers on GaN are 2.3 eV for holes and 0.1 for electrons, against a measured 1.2 and 2.8 (Supardan and colleagues, 2019)."], "quench_ps": 13.8, "partly_crystallised": false, "density_g_cm3": 3.053, "optical_permittivity_zz": 2.352, "gap_ev": {"r2scan": 3.359, "hse06": 4.528, "dielectric_dependent_pbe0": 7.133, "dielectric_dependent_pbe0_with_vibrations": 6.835}, "cations": {"Si": {"anions_around": 4.0, "median_bond_angstrom": 1.62}, "Sn": {"anions_around": 4.727, "median_bond_angstrom": 1.977}}, "largest_force_left_ev_angstrom": 0.056, "structure_from_learned_potential": {"lattice_angstrom": [[12.066, 0.0, 0.0], [0.0, 12.066, 0.0], [0.0, 0.0, 12.066]], "sites_fractional": [["Si", 0.5928, 0.8891, 0.7398], ["O", 0.0268, 0.6532, 0.1253], ["O", 0.7058, 0.8163, 0.7468], ["Sn", 0.8884, 0.9859, 0.2718], ["Sn", 0.8892, 0.1822, 0.7344], ["Sn", 0.4465, 0.7615, 0.5646], ["Sn", 0.2051, 0.6767, 0.5742], ["O", 0.6886, 0.7543, 0.0815], ["O", 0.7507, 0.5353, 0.5935], ["O", 0.1937, 0.9328, 0.3803], ["O", 0.0605, 0.9137, 0.5638], ["O", 0.9953, 0.5722, 0.3306], ["Si", 0.8286, 0.7847, 0.7913], ["O", 0.7281, 0.2443, 0.4672], ["Si", 0.0926, 0.8724, 0.4409], ["O", 0.2835, 0.3285, 0.7087], ["O", 0.5658, 0.5807, 0.0131], ["O", 0.0729, 0.7151, 0.6646], ["O", 0.5058, 0.8403, 0.83], ["O", 0.7202, 0.0652, 0.208], ["Sn", 0.4317, 0.3383, 0.7652], ["O", 0.3547, 0.1741, 0.043], ["O", 0.1229, 0.4649, 0.1971], ["O", 0.2297, 0.5327, 0.6452], ["O", 0.5427, 0.8843, 0.6159], ["O", 0.7413, 0.3275, 0.163], ["Si", 0.1705, 0.8725, 0.8916], ["O", 0.0957, 0.776, 0.9495], ["Si", 0.4248, 0.8538, 0.9346], ["O", 0.5119, 0.501, 0.4305], ["Sn", 0.2641, 0.4974, 0.1269], ["O", 0.3497, 0.7409, 0.2622], ["O", 0.5914, 0.0888, 0.3947], ["O", 0.2719, 0.3714, 0.0261], ["Si", 0.6179, 0.144, 0.7378], ["Si", 0.5678, 0.6946, 0.082], ["O", 0.8783, 0.1171, 0.3716], ["Si", 0.2399, 0.2422, 0.0332], ["Si", 0.9876, 0.3777, 0.5895], ["O", 0.534, 0.0867, 0.1232], ["O", 0.9222, 0.8621, 0.7333], ["O", 0.1355, 0.8945, 0.7657], ["O", 0.5132, 0.4077, 0.629], ["Si", 0.8652, 0.6024, 0.6252], ["O", 0.8297, 0.807, 0.9254], ["O", 0.8517, 0.6566, 0.7495], ["Si", 0.0151, 0.5425, 0.202], ["Si", 0.6071, 0.1915, 0.4803], ["O", 0.1552, 0.8268, 0.1464], ["O", 0.87, 0.1206, 0.5868], ["O", 0.6178, 0.3712, 0.9806], ["Si", 0.8549, 0.1954, 0.4753], ["Si", 0.5733, 0.4832, 0.9229], ["O", 0.9081, 0.477, 0.1557], ["Si", 0.7744, 0.8514, 0.0404], ["O", 0.7892, 0.692, 0.3074], ["O", 0.9764, 0.8686, 0.3629], ["Si", 0.4632, 0.3968, 0.4944], ["O", 0.1077, 0.7359, 0.4424], ["O", 0.4504, 0.4548, 0.8737], ["O", 0.7492, 0.925, 0.3598], ["O", 0.5103, 0.2794, 0.452], ["Sn", 0.653, 0.7736, 0.3139], ["Si", 0.0455, 0.8451, 0.6811], ["O", 0.0066, 0.1005, 0.8077], ["O", 0.4255, 0.9801, 0.977], ["O", 0.2992, 0.8046, 0.6187], ["O", 0.3389, 0.0056, 0.1831], ["O", 0.4975, 0.6514, 0.6738], ["Si", 0.4086, 0.0589, 0.0832], ["Si", 0.6597, 0.0681, 0.0835], ["O", 0.4706, 0.7735, 0.0338], ["O", 0.7332, 0.2032, 0.7744], ["O", 0.5401, 0.7275, 0.4264], ["O", 0.5155, 0.2072, 0.8009], ["O", 0.0259, 0.0538, 0.2178], ["Si", 0.648, 0.0048, 0.3105], ["O", 0.8455, 0.3344, 0.9962], ["Si", 0.7174, 0.301, 0.0304], ["Si", 0.0355, 0.1639, 0.1443], ["O", 0.3833, 0.4989, 0.2327], ["Si", 0.2387, 0.4063, 0.6057], ["O", 0.5586, 0.6674, 0.216], ["Si", 0.0808, 0.1064, 0.9189], ["O", 0.8575, 0.8843, 0.1399], ["O", 0.9286, 0.3091, 0.4892], ["O", 0.9519, 0.328, 0.7089], ["O", 0.1737, 0.2054, 0.9206], ["Sn", 0.4311, 0.618, 0.3355], ["O", 0.6928, 0.9579, 0.0161], ["O", 0.9603, 0.5105, 0.597], ["Sn", 0.9293, 0.7045, 0.3893], ["O", 0.9953, 0.1316, 0.0194], ["O", 0.5673, 0.9076, 0.2651], ["O", 0.5913, 0.1507, 0.6065], ["O", 0.8758, 0.7059, 0.5404], ["O", 0.3422, 0.6501, 0.4755], ["O", 0.1621, 0.2094, 0.1388], ["O", 0.6534, 0.5119, 0.8201], ["Si", 0.8723, 0.3528, 0.1312], ["O", 0.2975, 0.8296, 0.9025], ["O", 0.1195, 0.3623, 0.5664], ["Si", 0.1289, 0.7213, 0.0686], ["O", 0.33, 0.3905, 0.5061], ["O", 0.1492, 0.9935, 0.9474], ["O", 0.9558, 0.2644, 0.1848], ["Sn", 0.6115, 0.5443, 0.6677], ["O", 0.2319, 0.6359, 0.05], ["O", 0.6211, 0.0159, 0.7739], ["Sn", 0.2698, 0.8757, 0.2466], ["O", 0.6976, 0.1709, 0.0095]]}, "structure_after_r2scan": {"lattice_angstrom": [[12.034, 0.153, -0.002], [0.153, 12.184, -0.112], [-0.002, -0.112, 11.948]], "sites_fractional": [["Si", 0.5909, 0.8934, 0.7374], ["O", 0.0185, 0.6466, 0.1102], ["O", 0.707, 0.8234, 0.7436], ["Sn", 0.8915, 0.9861, 0.2712], ["Sn", 0.8903, 0.1864, 0.7372], ["Sn", 0.4503, 0.7599, 0.5632], ["Sn", 0.2101, 0.6771, 0.5745], ["O", 0.69, 0.7611, 0.0882], ["O", 0.7515, 0.5386, 0.585], ["O", 0.1939, 0.9326, 0.3845], ["O", 0.059, 0.9128, 0.5671], ["O", 0.0065, 0.5784, 0.3222], ["Si", 0.8278, 0.7859, 0.7897], ["O", 0.7279, 0.2446, 0.4644], ["Si", 0.0939, 0.872, 0.4431], ["O", 0.286, 0.332, 0.7058], ["O", 0.5804, 0.5899, 0.9998], ["O", 0.0771, 0.7162, 0.666], ["O", 0.5064, 0.8418, 0.8272], ["O", 0.7194, 0.0627, 0.2124], ["Sn", 0.4325, 0.345, 0.765], ["O", 0.3535, 0.1713, 0.0498], ["O", 0.1156, 0.4588, 0.1787], ["O", 0.2283, 0.5326, 0.6414], ["O", 0.5405, 0.8854, 0.6126], ["O", 0.7345, 0.3293, 0.1723], ["Si", 0.1705, 0.8739, 0.896], ["O", 0.0957, 0.7802, 0.9522], ["Si", 0.4265, 0.8552, 0.9342], ["O", 0.5124, 0.4953, 0.4227], ["Sn", 0.2602, 0.4944, 0.1198], ["O", 0.3644, 0.7521, 0.2696], ["O", 0.594, 0.0844, 0.4011], ["O", 0.2747, 0.3663, 0.0209], ["Si", 0.6183, 0.1472, 0.7421], ["Si", 0.5727, 0.6972, 0.0794], ["O", 0.8835, 0.1161, 0.3732], ["Si", 0.239, 0.2403, 0.0338], ["Si", 0.9878, 0.3768, 0.5906], ["O", 0.5288, 0.0779, 0.1344], ["O", 0.9227, 0.861, 0.7364], ["O", 0.1363, 0.895, 0.7688], ["O", 0.5108, 0.4097, 0.6245], ["Si", 0.8649, 0.6027, 0.6213], ["O", 0.8274, 0.804, 0.9255], ["O", 0.8494, 0.658, 0.7469], ["Si", 0.0099, 0.5412, 0.192], ["Si", 0.6085, 0.1919, 0.4808], ["O", 0.1442, 0.8123, 0.1621], ["O", 0.8693, 0.1246, 0.5887], ["O", 0.6112, 0.3754, 0.9877], ["Si", 0.8557, 0.1967, 0.4758], ["Si", 0.5764, 0.4835, 0.9192], ["O", 0.8983, 0.4772, 0.1597], ["Si", 0.775, 0.8535, 0.0415], ["O", 0.7953, 0.6915, 0.3046], ["O", 0.9793, 0.869, 0.3625], ["Si", 0.4617, 0.3959, 0.488], ["O", 0.1125, 0.7369, 0.4425], ["O", 0.4501, 0.4643, 0.8727], ["O", 0.7558, 0.9228, 0.3605], ["O", 0.5098, 0.2773, 0.4481], ["Sn", 0.6555, 0.7693, 0.3116], ["Si", 0.0466, 0.8448, 0.684], ["O", 0.0087, 0.1003, 0.8053], ["O", 0.4274, 0.9812, 0.9756], ["O", 0.3025, 0.8025, 0.6212], ["O", 0.3289, 0.9988, 0.1783], ["O", 0.5058, 0.6545, 0.6748], ["Si", 0.4051, 0.0549, 0.0867], ["Si", 0.6544, 0.0674, 0.0895], ["O", 0.4734, 0.7757, 0.0332], ["O", 0.735, 0.1985, 0.784], ["O", 0.5482, 0.7191, 0.427], ["O", 0.5166, 0.2157, 0.8054], ["O", 0.0258, 0.0551, 0.213], ["Si", 0.6511, 0.9998, 0.315], ["O", 0.836, 0.3293, 0.0023], ["Si", 0.7081, 0.3007, 0.0393], ["Si", 0.0328, 0.1673, 0.1453], ["O", 0.3771, 0.5034, 0.2284], ["Si", 0.2384, 0.4067, 0.6018], ["O", 0.5627, 0.6628, 0.2117], ["Si", 0.0809, 0.1071, 0.9192], ["O", 0.8622, 0.8855, 0.138], ["O", 0.9278, 0.3085, 0.49], ["O", 0.9513, 0.3297, 0.7111], ["O", 0.1751, 0.2014, 0.9195], ["Sn", 0.4352, 0.6171, 0.3317], ["O", 0.6933, 0.9605, 0.0168], ["O", 0.9609, 0.5088, 0.5975], ["Sn", 0.9351, 0.707, 0.3867], ["O", 0.993, 0.1395, 0.0177], ["O", 0.5701, 0.9044, 0.2702], ["O", 0.5946, 0.1592, 0.6098], ["O", 0.8792, 0.7045, 0.538], ["O", 0.3473, 0.6472, 0.4748], ["O", 0.1583, 0.2138, 0.1388], ["O", 0.656, 0.4916, 0.8111], ["Si", 0.8646, 0.353, 0.1376], ["O", 0.2982, 0.8304, 0.908], ["O", 0.1198, 0.3598, 0.5663], ["Si", 0.1232, 0.7175, 0.0683], ["O", 0.3283, 0.391, 0.4996], ["O", 0.1469, 0.9942, 0.9536], ["O", 0.9508, 0.2661, 0.191], ["Sn", 0.6131, 0.5393, 0.6621], ["O", 0.2303, 0.6347, 0.0487], ["O", 0.6137, 0.0197, 0.7731], ["Sn", 0.2659, 0.8728, 0.2472], ["O", 0.6828, 0.1732, 0.0192]]}, "run_times": ["r²SCAN and HSE06 on the channel's crystal in our DFT code (4 atoms): 11 s on 16 vCPUs (Intel Xeon).", "melt, quench and vibrations of the glass with PET-MAD, 6 runs (111 atoms): 986 to 2,793 s each on 4 vCPUs (AMD EPYC, Intel Xeon).", "r²SCAN relaxation of the glass in our DFT code, 6 runs (111 atoms): 178 to 680 s each on 16 vCPUs (AMD EPYC, Intel Xeon).", "levels of the glass in our DFT code, once with HSE06 and twice with dielectric-dependent PBE0, 6 runs (111 atoms): 250 to 629 s each on 16 vCPUs (AMD EPYC, Intel Xeon).", "melt and quench of the insulator on the channel with PET-MAD, 10 runs (297 atoms): 581 to 1,803 s each on 16 vCPUs (AMD EPYC, Intel Xeon).", "r²SCAN relaxation of the stack in our DFT code, 10 runs (387 atoms): 450 to 1,264 s each on 16 vCPUs (AMD EPYC, Intel Xeon)."]}